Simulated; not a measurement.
{"formula": "Cu3Nb2O8", "space_group": "P-1", "property": "a calculation that gave no result", "of": {"calculation": "a search for hops corrected by DFT", "settings": {"ion": "O", "by": "vacancy", "directions": 1}}, "method": {"name": "a search for hops corrected by DFT, for the crystal as relaxed in r²SCAN", "program": "UPET 0.3.1, and the DFT code"}, "notes": ["The remaining notes are on the crystal's structure and ground state.", "r²SCAN can choose the wrong magnetic order, or give one to a crystal that really has none."], "caution": "The crystal's structure or ground state is in some doubt; see the notes after the results.", "structure": {"cell": {"a": 5.185, "b": 5.467, "c": 6.037, "alpha": 73.08, "beta": 82.57, "gamma": 66.14}, "sites": [["Cu", "1a", 0, 0, 0], ["Cu", "2i", 0.4613, 0.0685, 0.24], ["Nb", "2i", 0.2202, 0.542, 0.6538], ["O", "2i", 0.1711, 0.3112, 0.4008], ["O", "2i", 0.2384, 0.2021, 0.8987], ["O", "2i", 0.2655, 0.7448, 0.833], ["O", "2i", 0.3621, 0.7379, 0.3689]], "relaxed_in": "r²SCAN", "starting_structure": "a calculated one from the Materials Project"}, "ground_state": {"method": "r²SCAN", "program": "dft", "energy_above_hull_meV_per_atom": 28, "magnetic_order": "antiferromagnetic"}, "notes_on_the_results": {"notes": ["No barrier is given for O by vacancies, since DFT didn't settle the saddle in 10 steps from the learned potential's structure. The search ran in the learned potential PET-OMat, in a supercell of 78 atoms that repeats every 9.0 Å, with the crystal's lattice held. The vacancy is made by removing O²⁻, against a uniform background charge. As the potential relaxes it in this supercell, without DFT, the vacancy is lowest at O2. It is 0.09 eV higher at O4, 0.62 eV higher at O3 and 0.84 eV higher at O1. In r²SCAN, O4 is the lowest, and O2 is 0.56 eV higher and O3 is 0.73 eV higher. Energies are counted from the vacancy's lowest form, and the potential's values, in the same supercell, are in brackets. Those values and all of the potential's other figures below come from structures that the potential relaxed and DFT didn't. The potential's figures are counted from its own lowest form, which it puts 0.09 eV below the one that is lowest in r²SCAN. The vacancy's hops calculated in r²SCAN are one from O4 to O3, of 2.79 Å, with its saddle at 1.10 eV (0.89); one from O2 to O3, of 2.85 Å, at 1.64 eV (0.91). DFT's steps broke off before they had settled the saddle at 1.10 eV and the saddle at 1.64 eV, so each of those energies is only the last step's, and is no result. The potential's own energies, on structures that it relaxed and DFT didn't, give 0.91 eV in this supercell. Taken as they stand, DFT's give a path along [1 0 −1] at 1.64 eV. That figure comes from a run that broke down, so it is no result. The path also needs 1 other kind of hop, with a lower saddle, which only the potential calculated. In the supercell the potential has 0.91 eV for the saddle that limits its own easiest path, and on the same structures, with no atom moved, a second potential, MACE-MPA-0, has 0.65 eV.", "The remaining notes are on the crystal's structure and ground state.", "Without a U, the gap in r²SCAN of a compound with moments on an open d shell can be several times too narrow."]}, "run_times": {"this_calculation": ["The learned potential PET-OMat, relaxations and nudged elastic bands for a vacancy's hops, then single points of the smaller cell in MACE-MPA-0 (77 atoms, at least 16 paths, minima and saddles relaxed again with 311 atoms): 13 min on 16 vCPUs (Intel Xeon).", "The learned potential PET-OMat, finite-difference Hessian to precondition DFT's steps, 5 runs (77 atoms): 53 to 57 s each on 4 vCPUs (AMD EPYC), summing to 4.6 min.", "r²SCAN single point, 31 runs (77 atoms, 1 k-point, spin-polarised, charged cell): 45 s to 1.8 min each on 4 vCPUs, summing to 29 min.", "r²SCAN single point, 4 runs (77 atoms, 1 k-point, spin-polarised, charged cell): 56 to 73 s each on 4 vCPUs (AMD EPYC), summing to 4.5 min.", "Together these used 6.0 vCPU-hours."]}}